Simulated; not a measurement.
{"formula": "MgAg4Al3", "space_group": "C2/m", "property": "Bader charges", "method": {"name": "r²SCAN, with Bader's analysis of the density", "program": "our DFT code", "known_error": "In our tests on over 100 crystals, our DFT code's and VASP's mean charges of an element differed by 0.01 e in the median, and by about 0.3 e at most, in perchlorates, where our DFT code's match a calculation with all the electrons."}, "notes": ["Sites are numbered by element in the order of the structure's list, and are given only where an element's atoms differ by 0.05 e or more.", "A Bader charge is not an oxidation state: in a salt it's usually smaller, and in an alloy it also counts how the atoms share the space.", "Our own script averages the atoms' charges, and gives any maximum of the density on a bond between two like atoms of a non-metal or metalloid to those atoms.", "Electrons between the atoms, as in an electride, count as an atom's unless the density has a maximum there."], "structure": {"cell": {"a": 12.814, "b": 4.53, "c": 4.987, "beta": 111.35}, "sites": [["Mg", "2a", 0, 0, 0], ["Ag", "4i", 0.1253, 0, 0.58], ["Ag", "4i", 0.3657, 0, 0.8023], ["Al", "2d", 0, 0.5, 0.5], ["Al", "4i", 0.2543, 0, 0.182]], "relaxed_in": "r²SCAN", "starting_structure": "a calculated one from the Alexandria database"}, "values": {"mean_charges_e": {"Mg": 1.59, "Ag": -1.1, "Al": 0.94}, "charges_of_unlike_sites_e": {"Ag1": -1.05, "Ag2": -1.15, "Al1": 1.05, "Al2": 0.88}, "mean_basin_volumes_Å3": {"Mg": 6.0, "Ag": 22.9, "Al": 12.4}}, "ground_state": {"method": "r²SCAN", "program": "our DFT code", "energy_above_hull_meV_per_atom": 39, "magnetic_order": "none"}, "run_times": {"this_property": ["Our DFT code, r²SCAN single point with Bader charges (8 atoms, 768 k-points): 9 s on 16 vCPUs (AMD EPYC)."]}}